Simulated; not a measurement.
{"formula": "Gd2Rh2Cd", "space_group": "Immm", "property": "electric field gradients and quadrupole couplings", "method": {"name": "r²SCAN", "program": "dft", "known_error": "In our tests on 74 crystals, none a known magnet or with a U, 83 quadrupole couplings lay typically 10% from the measured ones, but small ones can be far off, and in four salts with nearly degenerate d orbitals Fe's Mössbauer splittings were mostly 1.6 to 3 times too large."}, "notes": ["The gradients are for atoms at rest. Vzz is the tensor's principal value of largest size. A coupling is the size of eQVzz/h, for the isotope's tabulated quadrupole moment Q (Stone, IAEA, INDC(NDS)-0833, 2021).", "Spin–orbit coupling is left out, which can move the gradients at and beside Gd. In our tests it moved some heavy elements' by next to nothing, and Bi's in Bi₂Se₃ by over half.", "The gradient at Gd is less sure than the known error says: in our tests on three metals, Gd's was 0.4 to 1.6 times the measured one.", "The gradients are those of the magnetic state, whose order, uneven filling of the orbitals or slight distortion can give a site a gradient or an asymmetry that the structure's symmetry forbids. Where it makes a site's atoms differ, the largest is given. An NQR line leaves out the hyperfine field of that order, which would split it.", "The remaining notes are on the crystal's structure and ground state.", "r²SCAN can choose the wrong magnetic order in a metal."], "caution": "Some of these results are doubtful; see the notes after them.", "structure": {"cell": {"a": 4.42, "b": 5.936, "c": 8.153}, "sites": [["Gd", "4i", 0, 0, 0.2937], ["Rh", "4g", 0, 0.2773, 0], ["Cd", "2b", 0, 0.5, 0.5]], "relaxed_in": "r²SCAN", "starting_structure": "a calculated one from the Alexandria database"}, "values": {"sites": {"Gd": {"Vzz_1e21_V_per_m2": -7.17, "asymmetry": 0.88, "Vzz_axis": "along c", "isotope": "155Gd", "quadrupole_coupling_size_MHz": 220, "highest_NQR_line_MHz": 124}, "Rh": {"Vzz_1e21_V_per_m2": 9.8, "asymmetry": 0.8}, "Cd": {"Vzz_1e21_V_per_m2": 17.7, "asymmetry": 0.5}}}, "ground_state": {"method": "r²SCAN", "program": "dft", "energy_above_hull_meV_per_atom": 1, "magnetic_order": "ferromagnetic"}, "notes_on_the_results": {"notes": ["At Rh and Cd, a coarser mesh of k-points may change the gradient by up to a quarter, or by 0.04 × 10²¹ V/m² where it is small.", "Where the asymmetry is near 1, Vzz's sign and axis say little."]}, "run_times": {"this_property": ["r²SCAN single point with electric field gradients, 2 runs (5 atoms, spin-polarised): 66 s (1,728 k-points) and 2.3 min (4,000 k-points) on 16 vCPUs (Intel Xeon)."]}}